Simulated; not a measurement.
{"formula": "Au7Sn2Ge2", "space_group": "C2/m", "property": "Mössbauer parameters", "of": {"nucleus": "197Au"}, "method": {"name": "r²SCAN", "program": "dft", "known_error": "Those of linear gold(I) were 11 to 38% too small, and those of square-planar gold(III) up to 1.9 mm/s off, most of all where the measured one is near zero."}, "notes": ["Spin–orbit coupling is left out, which can move the gradients at and beside Au and Sn. In our tests it moved some heavy elements' by next to nothing, and Bi's in Bi₂Se₃ by over half.", "The line was fitted to shifts from −1.47 to +2.45 mm/s, so one outside that range may be further off."], "values": {"sites": {"Au1": {"isomer_shift_mm_per_s": null, "quadrupole_splitting_mm_per_s": -2.08, "Vzz_1e21_V_per_m2": -19.5, "asymmetry": 0.22, "Vzz_axis": "at 64° to its shortest bond (to Sn)"}, "Au2": {"isomer_shift_mm_per_s": null, "quadrupole_splitting_mm_per_s": 0.84, "Vzz_1e21_V_per_m2": 7.88, "asymmetry": 0.21, "Vzz_axis": "towards a neighbouring Sn"}, "Au3": {"isomer_shift_mm_per_s": null, "quadrupole_splitting_mm_per_s": 1.05, "Vzz_1e21_V_per_m2": 9.3, "asymmetry": 0.61, "Vzz_axis": "at 88° to its shortest bond (to Ge)"}}}, "structure": {"cell": {"a": 8.824, "b": 7.369, "c": 7.34, "beta": 108.5}, "sites": [["Au", "2a", 0, 0, 0], ["Au", "4i", 0.5003, 0, 0.704], ["Au", "8j", 0.2134, 0.1949, 0.2987], ["Sn", "4i", 0.2872, 0, 0.9259], ["Ge", "4h", 0, 0.1799, 0.5]], "relaxed_in": "r²SCAN", "starting_structure": "a calculated one from the Alexandria database"}, "ground_state": {"method": "r²SCAN", "program": "dft", "energy_above_hull_meV_per_atom": 108, "magnetic_order": "none"}, "notes_on_the_results": {"notes": ["The parameters are for atoms at rest. Velocities are for the γ ray of 77.3 keV. The splitting has the sign of eQVzz, for the ground level's tabulated quadrupole moment Q of +547 mb (Stone, IAEA, INDC(NDS)-0833, 2021). A site's number counts its element's sites in the structure's order.", "At Au1 the isomer shift comes out as +2.91 mm/s.", "At Au2 the isomer shift comes out as +1.90 mm/s.", "At Au3 the isomer shift comes out as +1.71 mm/s.", "By Löwdin's projections in the DFT code, Au1's d orbitals hold 9.70 electrons, and dxy + dx²−y² − (dxz + dyz)/2 − dz² is +0.03, with z along the axis of Vzz; Au2's d orbitals hold 9.67 electrons, and dxy + dx²−y² − (dxz + dyz)/2 − dz² is +0.01, with z along the axis of Vzz; Au3's d orbitals hold 9.67 electrons, and dxy + dx²−y² − (dxz + dyz)/2 − dz² is 0.00, with z along the axis of Vzz. These counts move charge from anions to cations, so they compare only between sites with like neighbours, and to about 0.03 electron. A positive imbalance makes Vzz more positive, but uneven p orbitals, which aren't counted, often outweigh it.", "The isomer shift is against a source in Pt, from the density at the nucleus by a straight line that is fitted to the measured shifts of 12 sites. It misses those by nearly a fifth of their range, so the shift isn't given as a value."]}, "run_times": {"this_property": ["r²SCAN single point with electric field gradients (11 atoms, 847 k-points): 23 s on 16 vCPUs (Intel Xeon).", "r²SCAN single point with electric field gradients on a coarser k-mesh as a check (11 atoms, 384 k-points): 89 s on 4 vCPUs (Intel Xeon).", "r²SCAN single point (11 atoms, 384 k-points): 29 s on 16 vCPUs (Intel Xeon).", "Together these used 20 vCPU-minutes."]}}